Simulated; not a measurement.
{"formula": "Ca3N2", "space_group": "C2/m", "property": "Seebeck coefficient against doping and temperature", "of": {"carriers": "holes"}, "method": {"name": "Boltzmann equation at a constant relaxation time, on r²SCAN's bands with spin–orbit coupling", "program": "The DFT code and BoltzTraP2 26.3.1", "known_error": "In our only tests with gaps over 1 eV in r²SCAN, on three oxides and TiCoSb, whose gaps reach 2.2 eV, it fell short of all 14 measured coefficients, typically by a third. Our checks add no k-points between the lines that a note describes, so a value can occasionally be off by several times what they show, above all where many bands cross near an edge, as in a supercell."}, "notes": ["Each mass is that of one parabolic band with as many holes and the same conductivity or Seebeck coefficient.", "The values without an axis are for grains of all orientations side by side. In so low a symmetry the axes are the conductivity's principal ones, which are found anew at each doping and temperature.", "While one sign of carrier conducts, the coefficient depends on how the relaxation time changes with energy, and not on its length. The second set of values has scattering in proportion to the density of states, which in doped crystals missed measurements by more, nearly always falling short, and sometimes had the wrong sign.", "The highest power factor is sought among the dopings of 10¹⁷ to 10²¹ per cm³ that give the coefficient the carriers' own sign, and leave the Fermi level within 0.5 eV of the gap.", "Doping only moves the Fermi level in the static crystal's bands, which is crude at 10²¹ per cm³. Phonon drag and polarons are left out, and whether the crystal can be so doped or so heated isn't calculated.", "The remaining notes are on the crystal's structure and ground state.", "A real form can lie above another if it is made at high pressure or temperature. DFT can also misrank two forms, as r²SCAN puts rutile above anatase, and hcp Co above bcc.", "The gap in r²SCAN is typically 20 to 30% too narrow, by our tests."], "caution": "The crystal's structure or ground state is in some doubt; see the notes after the results.", "values": {"net_doping_per_cm3": [1e+18, 1e+19, 1e+20, 1e+21], "seebeck_coefficient_microvolt_per_K": {"300 K": [585, 388, null, null], "600 K": [690, 492, 298, 134], "900 K": [773, 575, 379, null]}, "seebeck_coefficient_with_scattering_by_density_of_states_microvolt_per_K": {"300 K": [null, null, null, null], "600 K": [627, 429, null, null], "900 K": [693, 495, 297, null]}, "seebeck_coefficient_by_axis_microvolt_per_K": {"best conducting": {"300 K": [null, null, null, null], "600 K": [null, null, null, null], "900 K": [null, null, null, null]}, "second": {"300 K": [null, null, null, null], "600 K": [null, null, null, null], "900 K": [null, null, null, null]}, "third": {"300 K": [null, null, null, null], "600 K": [null, null, null, null], "900 K": [null, null, null, null]}}, "conductivity_over_relaxation_time_1e18_per_ohm_m_s": {"300 K": [null, null, null, null], "600 K": [null, null, null, null], "900 K": [null, null, null, null]}, "conductivity_over_relaxation_time_by_axis_1e18_per_ohm_m_s": {"best conducting": {"300 K": [null, null, null, null], "600 K": [null, null, null, null], "900 K": [null, null, null, null]}, "second": {"300 K": [null, null, null, null], "600 K": [null, null, null, null], "900 K": [null, null, null, null]}, "third": {"300 K": [null, null, null, null], "600 K": [null, null, null, null], "900 K": [null, null, null, null]}}, "fermi_level_below_the_valence_band_top_eV": {"300 K": [-0.12, -0.06, 0.01, 0.13], "600 K": [-0.3, -0.18, -0.06, 0.09], "900 K": [-0.53, -0.35, -0.17, 0.02]}, "conductivity_mass_in_electron_masses": {"300 K": [null, null, null, null], "600 K": [null, null, null, null], "900 K": [null, null, null, null]}, "seebeck_mass_in_electron_masses": {"300 K": [2.0, 2.0, null, null], "600 K": [2.3, 2.3, 2.3, 2.6], "900 K": [2.9, 2.9, 2.9, null]}, "highest_power_factor_over_relaxation_time_1e10_W_per_m_K2_s": {"300 K": null, "600 K": null, "900 K": null}, "doping_at_that_power_factor_per_cm3": {"300 K": null, "600 K": null, "900 K": null}, "seebeck_coefficient_at_that_power_factor_microvolt_per_K": {"300 K": null, "600 K": null, "900 K": null}, "gap_of_these_bands_eV": 1.92}, "structure": {"cell": {"a": 14.872, "b": 3.777, "c": 9.299, "beta": 100.51}, "sites": [["Ca", "2a", 0, 0, 0], ["Ca", "4i", 0.0302, 0, 0.6597], ["Ca", "4i", 0.2904, 0, 0.3791], ["Ca", "4i", 0.3278, 0, 0.0346], ["Ca", "4i", 0.3732, 0, 0.7216], ["N", "4i", 0.141, 0, 0.4881], ["N", "4i", 0.1825, 0, 0.1305], ["N", "4i", 0.4692, 0, 0.1885]], "relaxed_in": "r²SCAN", "starting_structure": "a calculated one from the Materials Project"}, "ground_state": {"method": "r²SCAN", "program": "dft", "energy_above_hull_meV_per_atom": 39, "magnetic_order": "none"}, "notes_on_the_results": {"notes": ["The bands have a gap of 1.92 eV, against a gap of 1.92 eV without spin–orbit coupling.", "Within 0.3 eV of their top, the valence bands have maxima at the zone-boundary point k = (1, 0, 0) (one valley), at a point near k = (0.01, 0.11, 0) (2 valleys, 0.17 eV lower), at the zone-boundary point k = (0.5, 0.5, −0.5) (2 valleys, 0.22 eV lower), at the zone-boundary point k = (1, 0, −0.5) (one valley, 0.26 eV lower) and further off at other points. Here k is in the reciprocal axes of the conventional cell. Valleys with a barrier of under 15 meV between them count as one. Where two bands cross, the interpolation can make the crossing look like a valley.", "The sums count the calculated bands' states within 1.2 eV of the band edges, with BoltzTraP2's limit on the Fermi function's argument (fd._FD_XMAX) set to 60. For the second set, our script finds the mean squared velocity at each energy in bins of 0.005 meV, on up to eight randomly shifted k-meshes.", "BoltzTraP2 interpolated the bands from 1,549 k-points that symmetry leaves distinct, and misses further points near the edges by about 3 meV. The crystal's lattice planes lie up to 9.1 Å apart, so each k-point near a band edge was put on a line of 16 across the zone, at right angles to those planes. As a check, the sums were repeated with lines of half as many, and with a Fourier series that is smoother from one line to the next, each time with other random shifts. That changes the given tables of Seebeck coefficients and conductivities by 5% or less, with a coefficient's size taken as at least 86 μV/K and at most 500. Any that it changes by over 5%, or doesn't give, is null, as is an axis's coefficient wherever its conductivity is. So is any mass or power factor that rests on one, or itself changes by over 10%, or whose best doping isn't settled.", "The remaining notes are on the crystal's structure and ground state.", "The crystal lies 39 meV per atom above another structure of this formula, one from the Materials Project in space group Ia-3."]}, "run_times": {"this_property": ["r²SCAN+SOC single point with band energies, 3 runs (15 atoms, 36 k-points): from 20 s (bands at 40 k-points) to 31 s (bands at 99 k-points) on 16 vCPUs (AMD EPYC), summing to 75 s.", "r²SCAN+SOC single point with band energies, 6 runs (15 atoms, 36 k-points, bands at 234 k-points): 49 s to 4.8 min each on 16 vCPUs (Intel Xeon), summing to 15 min.", "BoltzTraP2, band interpolation and Boltzmann transport, 3 runs (15 atoms, 17 bands): from 14 s (785 irreducible k-points) to 25 s (1,549 irreducible k-points) on 4 vCPUs (AMD EPYC), summing to 62 s.", "BoltzTraP2, band interpolation and search for valleys (15 atoms, 17 bands, 151 irreducible k-points): 3 s on 4 vCPUs (AMD EPYC).", "Together these used 4.5 vCPU-hours."]}}